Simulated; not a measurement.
{"formula": "La2RuAuIn", "space_group": "P2_1/m", "property": "Bader charges", "method": {"name": "r²SCAN, with Bader's analysis of the density", "program": "our DFT code", "known_error": "In our tests on over 100 crystals, our DFT code's and VASP's mean charges of an element differed by 0.01 e in the median, and by about 0.3 e at most, in perchlorates, where our DFT code's match a calculation with all the electrons."}, "notes": ["Sites are numbered by element in the order of the structure's list, and are given only where an element's atoms differ by 0.05 e or more.", "A Bader charge is not an oxidation state: in a salt it's usually smaller, and in an alloy it also counts how the atoms share the space.", "Our own script averages the atoms' charges, and gives any maximum of the density on a bond between two like atoms of a non-metal or metalloid to those atoms.", "Electrons between the atoms, as in an electride, count as an atom's unless the density has a maximum there.", "The values leave out spin–orbit coupling."], "structure": {"cell": {"a": 7.962, "b": 4.134, "c": 8.288, "beta": 109.49}, "sites": [["La", "2e", 0.0385, 0.25, 0.2382], ["La", "2e", 0.6472, 0.25, 0.3801], ["Ru", "2e", 0.1119, 0.25, 0.63], ["Au", "2e", 0.6709, 0.25, 0.7917], ["In", "2e", 0.3369, 0.25, 0.958]], "relaxed_in": "r²SCAN", "starting_structure": "a calculated one from the Alexandria database"}, "values": {"mean_charges_e": {"La": 1.32, "Ru": -1.26, "Au": -1.33, "In": -0.06}, "charges_of_unlike_sites_e": {"La1": 1.3, "La2": 1.35}, "mean_basin_volumes_Å3": {"La": 23.7, "Ru": 24.0, "Au": 32.2, "In": 25.0}}, "ground_state": {"method": "r²SCAN", "program": "our DFT code", "energy_above_hull_meV_per_atom": 41, "magnetic_order": "none"}, "run_times": {"this_property": ["Our DFT code, r²SCAN single point with Bader charges (10 atoms, 360 k-points): 19 s on 16 vCPUs (AMD EPYC)."]}}